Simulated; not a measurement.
{"formula": "NaP15", "space_group": "P-1", "property": "point defect", "of": {"defect": "Se on P's site", "site": ["P", "2i", 0.1073, 0.9133, 0.3515]}, "method": {"name": "HSE06 supercell at one k-point, with the atoms held where r²SCAN+rVV10 left them after a search in PBEsol, and corrected for its size", "program": "VASP 6.6.1, with our DFT code for the band gap and the permittivities, and pydefect 0.10.1 for the correction"}, "notes": ["Only the nearest neighbours are listed, so longer bonds may be left out.", "The remaining notes are on the crystal's structure and ground state.", "The gap in r²SCAN+rVV10 is typically 20 to 30% too narrow, by our tests."], "caution": "Some of these results are doubtful; see the notes after them.", "structure": {"cell": {"a": 6.965, "b": 9.101, "c": 11.546, "alpha": 92.58, "beta": 100.03, "gamma": 106.96}, "sites": [["Na", "2i", 0.2109, 0.2113, 0.4985], ["P", "2i", 0.0122, 0.3392, 0.9037], ["P", "2i", 0.0221, 0.4446, 0.3361], ["P", "2i", 0.0193, 0.9013, 0.1614], ["P", "2i", 0.1073, 0.9133, 0.3515], ["P", "2i", 0.1054, 0.758, 0.7959], ["P", "2i", 0.2147, 0.5945, 0.2312], ["P", "2i", 0.2582, 0.4796, 0.6703], ["P", "2i", 0.2859, 0.8635, 0.6662], ["P", "2i", 0.3074, 0.9883, 0.0942], ["P", "2i", 0.3119, 0.4533, 0.8631], ["P", "2i", 0.3382, 0.6885, 0.9326], ["P", "2i", 0.3487, 0.8082, 0.3556], ["P", "2i", 0.3765, 0.2377, 0.1354], ["P", "2i", 0.4656, 0.0804, 0.7726], ["P", "2i", 0.4937, 0.7152, 0.6716]], "relaxed_in": "r²SCAN+rVV10", "starting_structure": "a calculated one from the Materials Project"}, "values": {"host_band_gap_eV": 2.04, "stable_charges": [1, 0, -1], "transition_levels": [{"charges": "+1/0", "above_valence_band_eV": 1.67, "below_conduction_band_eV": 0.37}, {"charges": "0/-1", "above_valence_band_eV": 1.85, "below_conduction_band_eV": 0.19}]}, "ground_state": {"method": "r²SCAN+rVV10", "program": "our DFT code", "energy_above_hull_meV_per_atom": 0, "magnetic_order": "none"}, "notes_on_the_results": {"notes": ["Charges from +1 to −1 were calculated, in a supercell of 64 atoms whose images lie 9.7 Å apart. There, at one mean-value k-point, away from Γ, VASP relaxed twelve defect structures with PBEsol, and then, with r²SCAN+rVV10, the best at each charge that the defect held. A relaxation stops, often at its first step in the second functional, once it is predicted to gain under 4 meV more in the first or 8 meV in the second, and that gain is counted. One that runs out of steps may have up to 50 meV left. The size correction (after Kumagai and Oba) uses a static permittivity of 7.7 to 11.4 by axis. Of three sites it is on the one that is lowest at a charge of +1, by 0.91 and 1.17 eV in PBEsol. Its other charges were started only there, and on another site its levels may differ. Of the 15 sites that P has, only three were calculated.", "VASP then ran HSE06 on three of the defect's structures and on the perfect cell, with the atoms held. Those are the states that were stable in r²SCAN or might become so, and the hybrid hasn't tested any other charge. The valence-band top is the perfect cell's highest level, moved by r²SCAN's step from its k-point to the true top, and the gap of 2.0 eV is HSE06's by our DFT code.", "As the Fermi level rises through the gap, the defect's charge goes from +1 to 0, then −1. (+1/0) lies 1.67 eV above the valence-band top and 0.37 eV below the conduction-band bottom. (0/−1) lies 1.85 eV above the valence-band top and 0.19 eV below the conduction-band bottom.", "Counting from the valence-band top, the study from r²SCAN+rVV10's energies, in the same gap, has (+1/0) at 1.48 eV; (0/−1) at 1.79 eV.", "At a charge of +1, it has 2 P at 2.29 Å, where P had 2 P at 2.16 Å. At a charge of 0, with one unpaired electron and 77% of the atoms' spin on one P and one Se, it has 1 P at 2.25 Å, where P had 2 P at 2.16 Å (of which 1 P is now 2.74 Å away), and lies 0.3 Å off the site. At a charge of −1, it has 1 P at 2.24 Å, where P had 2 P at 2.16 Å (of which 1 P is now 3.22 Å away), and lies 0.7 Å off the site.", "The charge 0 is stable by only 0.09 eV, which is within this method's error, so it may not be stable at all."], "on_the_method": {"known_error": "Twenty donors' levels were 0.13 eV from measured ones on average, but the eight deeper than 0.1 eV were 0.3 off and the worst 1.2."}}, "run_times": {"this_property": ["Our DFT code, r²SCAN single point, 2 runs (32 atoms): 8 s (18 k-points) and 24 s (72 k-points) on 16 vCPUs (AMD EPYC).", "Our DFT code, r²SCAN single point with band energies, 3 runs (32 atoms, 18 k-points): from 15 s (bands at 30 k-points) to 31 s (bands at 96 k-points) on 16 vCPUs (AMD EPYC), summing to 71 s.", "Our DFT code, HSE06 single point with band energies (32 atoms, 18 k-points, bands at 5 k-points): 4.5 min on 32 vCPUs (Intel Xeon).", "Our DFT code, r²SCAN single point with band energies (32 atoms, 30 k-points, bands at 4 k-points): 16 s on 16 vCPUs (Intel Xeon).", "Our DFT code, r²SCAN DFPT Γ-point phonons, permittivity and Born charges with their ground state (32 atoms, 24 k-points, further k-points of its own for the field's response): 4.3 min on 16 vCPUs (Intel Xeon).", "pydefect, finite-size charge corrections, 13 runs: 2 to 3 s each on 4 vCPUs (AMD EPYC), summing to 32 s.", "Its runs, timed or not, include those on the perfect crystal, and the semilocal search for the defect's structures."]}}